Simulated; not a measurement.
{"formula": "C9H10HoNO9", "space_group": "P-1", "property": "band gap", "method": {"name": "HSE06, without phonons or spin–orbit coupling", "program": "our DFT code", "known_error": "In our tests on six semiconductors with 4f electrons in the core, HSE06's gap was narrower than the measured one, mostly an edge of absorption, by 0.35 eV on average and by up to 0.6."}, "notes": ["Real 4f levels can lie within the gap, and absorb light below it.", "Coordinates of k are in the reciprocal axes of the conventional cell.", "The remaining notes are on the crystal's structure and ground state.", "Ho is calculated as trivalent, with its 4f electrons held in the core, so their moment and levels are left out. Its PAW file is pslibrary's, regenerated with an added f projector that was set by agreement with VASP."], "structure": {"cell": {"a": 7.155, "b": 8.399, "c": 10.31, "alpha": 106.22, "beta": 98.81, "gamma": 94.37}, "sites": [["N", "2i", 0.1751, 0.0456, 0.4164], ["H", "2i", 0.0248, 0.6405, 0.6343], ["H", "2i", 0.0317, 0.7373, 0.2618], ["H", "2i", 0.1041, 0.0446, 0.3218], ["H", "2i", 0.1627, 0.501, 0.6127], ["H", "2i", 0.1779, 0.6351, 0.3599], ["H", "2i", 0.2757, 0.7379, 0.2525], ["H", "2i", 0.3381, 0.3197, 0.727], ["H", "2i", 0.3403, 0.7879, 0.5881], ["H", "2i", 0.4188, 0.453, 0.1011], ["H", "2i", 0.4013, 0.3455, 0.198], ["Ho", "2i", 0.2613, 0.7424, 0.9075], ["C", "2i", 0.0319, -0.0011, 0.0743], ["C", "2i", 0.0884, 0.4622, 0.0245], ["C", "2i", 0.1733, 0.7433, 0.3216], ["C", "2i", 0.2133, 0.1999, 0.5141], ["C", "2i", 0.2203, 0.8997, 0.4385], ["C", "2i", 0.3042, 0.2015, 0.6469], ["C", "2i", 0.3072, 0.9026, 0.5674], ["C", "2i", 0.3475, 0.0552, 0.6724], ["C", "2i", 0.4361, 0.0574, 0.8153], ["O", "2i", 0.0544, 0.9199, 0.8365], ["O", "2i", 0.066, 0.3591, 0.0886], ["O", "2i", 0.1357, 0.6023, 0.6805], ["O", "2i", 0.1651, 0.3273, 0.4817], ["O", "2i", 0.1651, 0.9166, 0.096], ["O", "2i", 0.2432, 0.5137, -0.0043], ["O", "2i", 0.4464, 0.918, 0.8382], ["O", "2i", 0.5049, 0.5876, 0.8292], ["O", "2i", 0.4948, 0.1966, 0.902]], "relaxed_in": "r²SCAN+rVV10", "starting_structure": "a measured one from the Crystallography Open Database"}, "values": {"band_gap_eV": 3.73, "gap_type": "indirect, but nearly direct", "valence_top_at": "zone-boundary point k = (0.5, −0.5, 0)", "conduction_bottom_at": "zone-boundary point k = (0.5, 0, −0.5)", "least_direct_gap_eV": 3.75, "least_direct_gap_at": "zone-boundary point k = (0.5, 0, −0.5)"}, "ground_state": {"method": "r²SCAN+rVV10", "program": "our DFT code", "energy_above_hull_meV_per_atom": 114, "band_gap_eV": 2.94, "magnetic_order_without_4f_moments": "none"}, "notes_on_the_results": {"notes": ["The remaining notes are on the crystal's structure and ground state.", "Its volume ends 8% smaller than in the measured structure from which it began. The calculation leaves out thermal and zero-point expansion."]}, "run_times": {"this_property": ["Our DFT code, HSE06 single point with band energies (60 atoms, 18 k-points, bands at 7 k-points): 8.2 min on 32 vCPUs (AMD EPYC)."]}}